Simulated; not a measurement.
{"formula": "HfTiZn3", "space_group": "Cmcm", "property": "relaxed structure and formation energy", "method": {"name": "r²SCAN", "program": "dft", "known_error": "On alloys and other crystals with few anions or none in our tests, it missed measured formation enthalpies by 0.05 eV per atom and volumes by 1.5% on average. Its competing phases and elements may have used any of our builds. Put on one zero, their energies agreed within 0.13 meV per atom in nine of ten, but about one magnetic run in fifty ended in another state."}, "notes": ["A learned potential took the relaxation's first steps, and DFT finished it. No distortion of lower symmetry was looked for, except any that an order of spins or orbitals brings, so the crystal may be unstable against one.", "The values with spin–orbit coupling rest on a further run, with no atom moved and the spins started along c. All the others leave it out.", "The hull is built from a list of measured and predicted phases of these elements, in the same method. Most of those were relaxed by a learned potential and then loosely by DFT, which in a few left the potential's cell as it was.", "In our tests the cohesive energies of 22 transition metals missed by 0.4 eV per atom on average, and a compound carries its elements' errors in proportion.", "The states at the Fermi level are averaged over about 0.1 eV.", "A label such as Zn1 counts that element's sites, in the structure's order.", "The formation energy is relative to hcp Hf, ω-Ti (lower in r²SCAN than its usual form) and hcp Zn.", "Our list of phases has no other structure of this formula, so none was compared.", "r²SCAN can give a metal moments that are too large, or that the real one lacks, and can choose the wrong order."], "caution": "Some of these results are doubtful; see the notes after them.", "values": {"formation_energy_eV_per_atom": -0.226, "energy_above_hull_meV_per_atom": 52, "cohesive_energy_eV_per_atom": 3.32, "band_gap_eV": 0.0, "states_at_fermi_level_per_eV_per_atom": 0.63, "unenhanced_sommerfeld_coefficient_mJ_per_K2_per_mol_of_atoms": 1.49, "density_g_per_cm3": 8.65, "volume_Å3_per_atom": 16.21, "magnetic_order": "ferromagnetic", "kind_of_order_is_decided_in_this_method": false, "net_moment_μB_per_formula_unit": 0.66, "formation_energy_with_spin_orbit_eV_per_atom": -0.226, "band_gap_with_spin_orbit_eV": 0.0, "states_at_fermi_level_with_spin_orbit_per_eV_per_atom": 0.65, "dimensions_of_bonding": 3, "is_polar": false, "nearest_neighbours_Å": {"Zn–Zn": 2.44, "Ti–Zn": 2.66, "Hf–Zn": 2.87}, "neighbours": {"Hf": "12 Zn at 2.87 to 2.98 Å and 2 Hf at 3.06 Å", "Ti": "7 Zn (1 at 2.66, 4 at 2.80 and 2 at 2.83 Å) and 6 Ti (4 at 3.05 and 2 at 3.06 Å)", "Zn1": "5 Zn (2 at 2.49, 1 at 2.50 and 2 at 3.06 Å), 2 Ti at 2.83 Å and 4 Hf at 2.87 Å", "Zn2": "5 Zn (2 at 2.44, 1 at 2.50 and 2 at 3.06 Å) and 6 Hf (4 at 2.89 and 2 at 2.95 Å)", "Zn3": "4 Zn (2 at 2.49 and 2 at 3.06 Å), 5 Ti (1 at 2.66 and 4 at 2.80 Å) and 2 Hf at 2.98 Å"}, "lowest_mixture_of_other_formulas": [{"formula": "HfZn2", "space_group": "Fd-3m", "share_of_atoms": 0.6, "formation_energy_eV_per_atom": -0.288, "structure_is_from": "the Materials Project"}, {"formula": "TiZn", "space_group": "P4/mmm", "share_of_atoms": 0.4, "formation_energy_eV_per_atom": -0.263, "structure_is_by_analogy": true}], "energy_above_that_mixture_meV_per_atom": 52}, "structure": {"cell": {"a": 3.062, "b": 25.247, "c": 4.195}, "sites": [["Hf", "4c", 0, 0.0751, 0.25], ["Ti", "4c", 0, 0.7818, 0.25], ["Zn", "4c", 0, 0.3763, 0.25], ["Zn", "4c", 0, 0.4754, 0.25], ["Zn", "4c", 0, 0.6766, 0.25]], "relaxed_in": "r²SCAN", "before_relaxation": {"source": "a calculated one from the Alexandria database", "space_group": "Cmcm", "cell": {"a": 3.048, "b": 25.635, "c": 4.246}, "sites": [["Hf", "4c", 0, 0.0749, 0.25], ["Ti", "4c", 0, 0.7805, 0.25], ["Zn", "4c", 0, 0.3759, 0.25], ["Zn", "4c", 0, 0.4753, 0.25], ["Zn", "4c", 0, 0.6768, 0.25]]}}, "notes_on_the_results": {"notes": ["The magnetic order is undecided, since the lowest states are too close to rank with confidence."]}, "run_times": {"relaxation_and_ground_state": ["The learned potential PET-MAD, first guess at the structure, which DFT may not use (10 atoms): 10 s on 4 vCPUs (AMD EPYC).", "r²SCAN single point, 2 runs (10 atoms): 16 s (80 k-points, spin-polarised) and 19 s (450 k-points, light settings) on 4 vCPUs (AMD EPYC).", "r²SCAN single point, 13 runs (spin-polarised): from 13 s (10 atoms, 450 k-points, light settings) to 2.4 min (40 atoms, 120 k-points, light settings) on 16 vCPUs (AMD EPYC), summing to 9.3 min.", "r²SCAN relaxation, 2 runs (spin-polarised, 5 steps): 25 s (10 atoms, 405 k-points) and 55 s (20 atoms, 147 k-points) on 16 vCPUs (AMD EPYC).", "r²SCAN single point with band energies (10 atoms, 800 k-points, bands at 346 k-points, spin-polarised): 65 s on 16 vCPUs (AMD EPYC).", "r²SCAN single point with density of states (10 atoms, 140 k-points, 1,120-point k-mesh for the density of states, spin-polarised): 18 s on 16 vCPUs (AMD EPYC).", "r²SCAN+SOC single point with density of states (10 atoms, 140 k-points, 1,120-point k-mesh for the density of states): 51 s on 16 vCPUs (AMD EPYC).", "Together these used 3.5 vCPU-hours."]}}